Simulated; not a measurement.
{"material": "amorphous Zr₄₇Al₃₁Hf₁₁Y₁₁ oxynitride with 45% N", "nominal_atomic_percent": {"Al": 12.6, "Hf": 4.47, "N": 26.72, "O": 32.65, "Y": 4.47, "Zr": 19.1}, "how_its_cells_were_made": "The learned potential PET-MAD-S 1.6 cooled 6 melts of about 100 atoms (starting temperature 3600 to 4300 K) at 79 to 95 K/ps, with its pressure corrected to DFT's, to 45% of their starting temperature, and then to 300 K in a few ps. VASP, in r²SCAN+rVV10 without spin, then relaxed each glass's atoms and volume at 0 K. Springs kept the hot anions from pairing. So fast a quench leaves more disorder than a real glass has, and the composition may really crystallise or unmix.", "cell": "Number 5 of 6. One cell's values scatter about the glass's.", "atoms_in_the_cell": {"Al": 12, "Hf": 4, "N": 27, "O": 33, "Y": 5, "Zr": 20}, "structure": {"method": "A learned potential's quench, last relaxed in r²SCAN+rVV10 by our DFT code.", "cubic_cell_side_angstrom": 10.79, "positions_angstrom": {"Al": [[3.27, 9.86, 6.23], [7.23, 7.24, 4.36], [8.37, 7.5, 7.32], [6.31, 6.73, 9.83], [8.49, 0.26, 0.7], [2.57, 2.16, 7.78], [1.2, 9.96, 10.69], [5.55, 1.1, 1.38], [6.32, 4.04, 4.55], [7.66, 5.8, 1.95], [10.52, 5.08, 0.09], [7.9, 10.61, 8.4]], "Hf": [[6.2, 8.65, 1.84], [3.43, 2.1, 3.81], [0.73, 7.43, 5.34], [9.05, 10.07, 3.91]], "N": [[9.94, 2.91, 3.3], [1.07, 1.0, 0.01], [7.4, 4.15, 3.04], [3.62, 0.72, 5.47], [3.04, 2.95, 1.91], [3.34, 5.9, 2.15], [1.84, 3.3, 9.14], [8.98, 2.04, 0.62], [0.96, 1.37, 7.41], [2.04, 3.63, 4.45], [6.79, 5.42, 0.27], [10.54, 8.64, 3.92], [6.14, 6.75, 2.78], [1.53, 9.09, 6.48], [4.21, 8.85, 2.28], [3.81, 3.5, 7.16], [9.63, 3.59, 6.03], [0.9, 8.75, 1.3], [7.23, 9.09, 3.74], [4.02, 9.06, 7.84], [5.33, 6.07, 8.31], [6.69, 3.12, 8.69], [2.77, 9.18, 10.22], [9.87, 0.35, 5.48], [6.51, 2.92, 5.99], [2.56, 6.54, 9.64], [9.72, 3.93, 9.54]], "O": [[8.68, 8.05, 1.08], [4.47, 6.28, 5.5], [3.77, 1.16, 8.67], [5.6, 8.26, 10.59], [8.63, 6.59, 3.47], [10.39, 6.53, 9.65], [4.64, 3.89, 4.08], [9.9, 7.04, 6.5], [1.49, 1.01, 3.31], [2.27, 7.66, 4.07], [1.71, 5.92, 6.66], [4.48, 8.87, 5.25], [5.14, 1.21, 3.07], [8.7, 10.22, 10.03], [9.13, 1.13, 8.08], [4.23, 3.88, 10.43], [4.23, 0.69, 0.37], [6.29, 0.21, 9.09], [8.91, 9.23, 7.69], [6.85, 10.69, 1.31], [9.32, 5.4, 1.38], [9.56, 0.1, 2.15], [7.65, 7.67, 9.06], [0.65, 3.65, 0.92], [6.92, 0.35, 6.76], [8.25, 5.69, 7.77], [7.73, 1.09, 4.17], [0.92, 6.13, 1.16], [7.13, 5.47, 5.26], [0.27, 5.79, 3.82], [7.06, 7.84, 6.16], [6.39, 2.6, 1.04], [0.36, 9.31, 9.19]], "Y": [[5.05, 4.44, 1.67], [10.4, 5.14, 7.71], [5.82, 10.69, 4.73], [1.84, 9.61, 3.16], [0.54, 2.11, 5.17]], "Zr": [[8.38, 1.84, 6.15], [5.17, 7.62, 6.85], [10.73, 10.37, 7.17], [2.57, 7.4, 0.74], [9.37, 8.25, 9.97], [4.61, 9.97, 9.7], [2.17, 8.21, 8.53], [9.3, 4.67, 4.25], [5.55, 1.79, 7.66], [10.3, 7.3, 2.27], [1.76, 4.62, 2.49], [0.16, 1.84, 1.78], [4.19, 7.23, 3.55], [2.89, 2.26, 10.77], [3.15, 4.72, 5.7], [8.04, 2.32, 2.57], [6.67, 4.69, 7.31], [3.43, 4.83, 8.95], [7.76, 3.62, 10.35], [10.74, 2.16, 9.32]]}}, "density": {"method": "The volume that VASP's r²SCAN+rVV10 gave after the learned potential's quench.", "known_error": "It was 4% from the measured density (root mean square) in 45 oxide glasses and dense films.", "g_per_cm3": 5.57}, "thermal_conductivity": {"method": "Calculated by the harmonic theory of Allen and Feldman, in r²SCAN+rVV10 without spin, by our plane-wave PAW DFT code. That relaxed the cell's atoms again at its volume, to 0.003 eV/Å, and found its force constants by perturbation theory, at 500 eV and Γ. They were interpolated to 4×4×4 wavevectors, with the long-ranged forces of the Born charges. A mode's diffusivity sums its couplings to the others by the heat flux, and we gave that sum's delta function a Gaussian's standard deviation of 1.2 meV, which is four spacings of the lower half of the modes. The modes have Bose–Einstein statistics, and the structure is frozen at every temperature. Anharmonicity, the long free paths of sound waves, any electrons' heat and a film's interfaces are left out.", "known_error": "It usually reads low, and it failed its check on films. For about 55 bulk oxide glasses at room temperature, it gave a median 0.8 of the measured value, and 0.65 to 1.1 for eight in ten. About a quarter of those were measured as diffusivities, which we multiplied by our own heat capacities. For 19 oxide and nitride films the median was 0.8 too, but that range was 0.5 to 1.6, and it predicted the changes between one laboratory's films no better than assuming none. In–Zn and In–Ga–Zn oxides read 0.45 to 0.75, and no oxide of Hf or Zr could be checked. Other temperatures are nearly unchecked, and the cold values can be much lower still, as Si₃N₄'s was at 100 K.", "cautions": ["Some of these results are doubtful; see the notes after them."], "at_300_k_w_per_m_k": 0.934, "along_x_y_and_z_at_300_k_w_per_m_k": [0.919, 0.93, 0.952], "by_temperature_w_per_m_k": {"100 K": 0.434, "150 K": 0.619, "200 K": 0.758, "250 K": 0.86, "300 K": 0.934, "400 K": 1.03, "500 K": 1.08, "600 K": 1.11}, "notes_on_the_results": {"cautions": ["In this cell, the Bragg reflections are near or over our limit for a glass, so there may be some crystalline order."]}}, "dielectric_response": {"method": "Perturbation theory in r²SCAN+rVV10 by our DFT code, on a shifted 2×2×2 mesh, with the ions' part from the harmonic modes at Γ. One soft mode can dominate that part in a cell.", "known_error": "These weren't themselves checked against measurements. In 356 oxide cells both constants were a median 2% above those of a method in VASP, whose static constant erred by about 25% against measured oxides. That one was 1.6 to 1.8 times too high for five of nine films with much La or Zr, and only 0.4 to 0.6 of the four highest measured constants, those of Nb₂O₅, SrTa₂O₆, LaLuO₃ and a bismuth borate.", "electronic_dielectric_constant": 5.55, "static_dielectric_constant": 22.5, "mean_born_charges_e": {"Al": 2.94, "Hf": 4.98, "N": -3.19, "O": -2.54, "Y": 3.86, "Zr": 4.77}}, "run_times": ["r²SCAN+rVV10 relaxation, perturbation theory with a field and Allen–Feldman sums in our DFT code (101 atoms): 622 s on 16 vCPUs (AMD EPYC)."]}